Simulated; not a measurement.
{"formula": "Zn4B6O13", "space_group": "I-43m", "property": "point defect", "of": {"defect": "O vacancy", "site": ["O", "24g", 0.14, 0.14, 0.4151]}, "method": {"name": "r²SCAN supercell at one k-point, searched from several starting structures in PBEsol, corrected for its size, and set against HSE06's band edges", "program": "VASP 6.6.1, with our DFT code for the band edges and the permittivity, and pydefect 0.10.1 for the correction", "known_error": "Seven anion vacancies' levels were 0.6 eV from measured ones on average; formation energies were 0.5 eV off for Schottky and Frenkel pairs, nearly all in halides, and a like calculation of neutral oxygen vacancies was 0.8 eV off."}, "notes": ["The remaining notes are on the crystal's structure and ground state.", "The gap in r²SCAN is typically 20 to 30% too narrow, by our tests."], "caution": "Some of these results are doubtful; see the notes after them.", "values": {"host_band_gap_eV": 5.48, "stable_charges": [2, 0], "further_charges_may_be_stable": true, "transition_levels": [{"charges": "+2/0", "above_valence_band_eV": 3.63, "below_conduction_band_eV": 1.84}], "formation_energy_with_fermi_level_at_valence_band_top_eV": {"+2": -4.71, "+1": -0.87, "0": 2.56}, "formation_energy_with_fermi_level_in_mid_gap_eV": 0.76, "growth_for_these_energies": {"favours_the_defect": "most", "chemical_potentials_from_elements_at_0_K_eV": {"O": -3.65}, "in_equilibrium_with": ["elemental Zn", "solid ZnB₄O₇ from the Materials Project"]}, "opposite_growth": {"chemical_potentials_from_elements_at_0_K_eV": {"O": -1.1}, "in_equilibrium_with": ["O₂ gas at 1000 K and 1 bar"], "adds_to_formation_energy_eV": 2.55}, "capture_of_a_carrier": {"charge_before": 0, "captures": "hole", "zero_phonon_line_eV": 3.43, "relaxation_energy_eV": 1.87, "mean_phonon_energy_meV": 77, "huang_rhys_factor": 24.2, "classical_barrier_to_nonradiative_capture_eV": 0.32, "emission_peak_if_radiative_eV": 1.55, "emission_width_at_300_K_eV": 0.94}}, "structure": {"cell": {"a": 7.462}, "sites": [["Zn", "8c", 0.1527, 0.1527, 0.1527], ["B", "12d", 0.25, 0.5, 0], ["O", "2a", 0, 0, 0], ["O", "24g", 0.14, 0.14, 0.4151]], "relaxed_in": "r²SCAN", "starting_structure": "a measured one from the Crystallography Open Database"}, "ground_state": {"method": "r²SCAN", "program": "our DFT code", "energy_above_hull_meV_per_atom": 0, "magnetic_order": "none"}, "notes_on_the_results": {"notes": ["Charges from +2 to 0 were calculated, in a supercell of 92 atoms whose images lie 10.6 Å apart. There, at one mean-value k-point, away from Γ, VASP relaxed eight defect structures with PBEsol, and then, with r²SCAN, the best at each charge that the defect held. A relaxation stops, often at its first step in the second functional, once it is predicted to gain under 4 meV more in the first or 8 meV in the second, and that gain is counted. One that runs out of steps may have up to 50 meV left. The size correction (after Kumagai and Oba) uses a static permittivity of 7.3. Of two sites it is on the one that is lowest at a charge of +2, by 2.16 eV in PBEsol. Its other charges were started only there, and on another site its levels may differ.", "Aligned by the mean electrostatic potential, HSE06's valence-band top lies 0.92 eV below r²SCAN's, and its conduction-band bottom 0.46 eV above r²SCAN's, whose gap is 4.10 eV with the supercell's settings. Unless it is said below, a deep level stays put while those edges move, so its depth changes by that edge's shift.", "The level (+2/0) takes more than one electron at once (negative U), and there the charge +1 lies 0.21 eV higher.", "At a charge of +2, its 2 nearest B (at first 1.47 Å away) move about 0.4 Å outwards. At a charge of 0, its 2 nearest B (at first 1.47 Å away) move about 0.1 Å outwards.", "At a charge of 0 the defect can capture a hole from the valence-band top, which frees 3.43 eV. The atoms then move, by 4.6 amu^½ Å in mass-weighted distance, and give 1.87 eV to phonons, so the emission peaks at 1.55 eV. Of that relaxation, 0.37 eV is the correction for the cell's size, mostly for the ions' polarisation beyond it. The motion and its forces are only those within the cell. By the forces that set off that motion, the phonons' mean energy is 77 meV, and so the Huang–Rhys factor is 24. That makes the band 0.90 eV wide at half its height in the cold, and 0.94 eV at 300 K. The two states' parabolas cross 0.32 eV up, which is the classical barrier to capture without light. Any error in HSE06's gap passes into these energies. This capture is at the level (+1/0), 3.43 eV above the valence-band top and 2.05 eV below the conduction-band bottom. That isn't among the levels above, since the state at a charge of +1 misses being stable by 0.21 eV where it comes nearest. In that state, with one unpaired electron and 38% of the atoms' spin on one Zn, its 2 nearest B (at first 1.47 Å away) move about 0.3 Å outwards. Stiff modes rule the phonons' mean energy, so the Huang–Rhys factor is a lower bound. The hole is taken from its band's edge, though by this method it first traps itself in this crystal, by 0.63 eV, which would lower the zero-phonon line by as much. In our tests in GaN, this method's emission peaks were 0.15 to 0.9 eV too low.", "No run was made at a negative charge, since the search stops where PBEsol shows no level of the defect's own for more electrons, so such a state isn't ruled out.", "A separate search, for the crystal's neutral vacancies, which our DFT code relaxed from a learned potential's guesses, found this defect lower, with a formation energy at the valence-band top of 0.96 eV at a charge of 0, though perhaps on another site. So a stable charge or a level may be missing or wrong here.", "O₂ is taken as no richer than at 1000 K and 1 bar, and all else is at 0 K. With the Fermi level less than 2.36 eV above the valence-band top its energy is below zero, so it would form until it had pushed the Fermi level back.", "HSE06 often makes so wide a gap too narrow, by a few tenths of an eV or, in the widest, by over 2 eV, so levels may lie further from one edge or both than is given, and one just inside the true gap may be missed. The edges' error also passes into the formation energies of charged states, and of those with a shallow or localised carrier."]}, "run_times": {"this_property": ["Our DFT code, r²SCAN single point (23 atoms, 4×4×4 k-mesh): 10 s on 4 vCPUs (AMD EPYC).", "Our DFT code, HSE06 single point with band energies (23 atoms, 3×3×3 k-mesh, bands at 1 k-point): 18 s on 16 vCPUs (AMD EPYC).", "Our DFT code, r²SCAN single point with band energies (23 atoms, 5×5×5 k-mesh, bands at 4 k-points): 12 s on 4 vCPUs (AMD EPYC).", "Our DFT code, r²SCAN DFPT Γ-point phonons, permittivity and Born charges with their ground state (23 atoms, 4×4×4 k-mesh, further k-points of its own for the field's response): 81 s on 4 vCPUs (AMD EPYC 9R45).", "pydefect, finite-size charge corrections, 9 runs: 2 to 4 s each on 4 vCPUs, summing to 26 s.", "Its runs, timed or not, include those on the perfect crystal, and any on an element, but not those behind its hull of competing phases."]}}